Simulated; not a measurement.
{"formula": "BiSc3Te2", "space_group": "I4/mmm", "property": "orbital make-up of the electronic states", "method": {"name": "r²SCAN+rVV10, with Löwdin's projections of the states", "program": "our DFT code", "known_error": "In our tests on 61 crystals, our DFT code and VASP agreed within 0.05 eV on a centre and 1 point on a share nine times in ten, but another choice of orbitals often changes a share by 10 to 60% of itself, and typically moves a centre by 0.1 eV, or by 0.3 for an early metal's d and 0.7 for a metal's p."}, "notes": ["Our DFT code projects the states on free atoms' orbitals, made orthogonal by Löwdin's method, and our own script averages over energy, so counts and shares are approximate.", "A shell's centre is the mean energy of the middle 80% of its filled states, over all its element's atoms, and its marks are the means around their 10% and 90% points. Its count includes its share of the bonds, so a formally empty shell has one too.", "Energies are from the Fermi level, and states are counted down to −17 eV. A shell may have gaps between its marks, so its centre is a mean and needn't be a level. Weight in a distant band can pull a mark far out, and the centre too.", "Densities of states are of both spins, and are converged to about 5%, except beside narrow peaks and in dips. Those at the Fermi level are averaged over about 0.1 eV, so beside a steep edge they take in its tail.", "The rest of the states lies in shells that aren't named, such as most elements' outer s, or in no orbital, as between the atoms. Most metals' empty p shells aren't projected on, so their neighbours' counts and shares take in part of that weight.", "The d shell of Sc is wide enough to take in part of the neighbours' states, so its weight in the filled states and at the Fermi level can be too high.", "These states are calculated without spin–orbit coupling, which would split Bi 6p and Te 5p."], "structure": {"cell": {"a": 4.175, "c": 17.689}, "sites": [["Bi", "2a", 0, 0, 0], ["Sc", "2b", 0, 0, 0.5], ["Sc", "4e", 0, 0, 0.1669], ["Te", "4e", 0, 0, 0.3329]], "relaxed_in": "r²SCAN+rVV10", "starting_structure": "a calculated one from the Alexandria database"}, "values": {"filled_shells": {"Bi 6s": {"electrons_per_atom": 1.7, "centre_eV": -11.65, "lower_mark_eV": -12.0, "upper_mark_eV": -10.8}, "Bi 6p": {"electrons_per_atom": 4.0, "centre_eV": -3.08, "lower_mark_eV": -5.2, "upper_mark_eV": -1.9}, "Sc 3d": {"electrons_per_atom": 1.9, "centre_eV": -2.76, "lower_mark_eV": -7.4, "upper_mark_eV": -0.2}, "Te 5s": {"electrons_per_atom": 1.7, "centre_eV": -12.91, "lower_mark_eV": -13.4, "upper_mark_eV": -12.1}, "Te 5p": {"electrons_per_atom": 4.7, "centre_eV": -4.6, "lower_mark_eV": -5.9, "upper_mark_eV": -3.2}}, "states_at_the_fermi_level_per_eV_per_atom": 0.62, "mean_states_per_eV_per_atom_in_ranges_from_the_fermi_level": {"−1.5 to 0 eV": 0.25, "−0.3 to 0 eV": 0.48, "0 to 0.3 eV": 0.76, "0 to 1.5 eV": 1.83}, "shares_at_the_fermi_level_percent": {"Sc 3d": 87, "Te 5p": 3, "Bi 6p": 2, "the rest": 7}, "states_at_the_fermi_level_per_eV_per_atom_of_its_element": {"Bi 6s": 0.005, "Bi 6p": 0.084, "Sc 3d": 1.07, "Te 5s": 0.006, "Te 5p": 0.062}}, "ground_state": {"method": "r²SCAN+rVV10", "program": "our DFT code", "energy_above_hull_meV_per_atom": 52, "magnetic_order": "none"}, "notes_on_the_results": {"notes": ["Within 1.5 eV of the Fermi level the density of states, per eV and atom and averaged over about 0.1 eV, is highest (3.11) at +1.25 eV. Within 1.5 eV of the Fermi level it is lowest (0.11) at −1.30 eV."]}, "run_times": {"this_property": ["Our DFT code, r²SCAN+rVV10 single point with density of states (6 atoms, 9×9×9 k-mesh, 16×16×16 k-mesh for the density of states): 18 s on 16 vCPUs (AMD EPYC)."]}}